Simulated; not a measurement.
{"material": "amorphous Hf₇₆La₁₄Al₁₀ oxide", "nominal_atomic_percent": {"Al": 3.47, "Hf": 26.39, "La": 4.86, "O": 65.28}, "how_its_cells_were_made": "The learned potential PET-MAD-S 1.6 cooled 6 melts of about 98 atoms (starting temperature 4300 to 4500 K) at 94 to 99 K/ps, with its pressure corrected to DFT's, to 45% of their starting temperature, and then to 300 K in a few ps. VASP, in r²SCAN+rVV10 without spin, then relaxed each glass's atoms and volume at 0 K. Springs kept the hot anions from pairing. So fast a quench leaves more disorder than a real glass has, and the composition may really crystallise or unmix.", "cell": "Number 2 of 6. One cell's values scatter about the glass's.", "atoms_in_the_cell": {"Al": 4, "Hf": 26, "La": 4, "O": 64}, "structure": {"method": "A learned potential's quench, last relaxed in r²SCAN+rVV10 by our DFT code.", "cubic_cell_side_angstrom": 10.72, "positions_angstrom": {"Al": [[10.27, 0.19, 8.01], [7.52, 8.43, 8.38], [9.45, 8.34, 6.25], [1.61, 1.56, 6.85]], "Hf": [[5.35, 4.15, 1.83], [4.5, 0.16, 8.32], [4.82, 7.24, 5.12], [7.32, 0.37, 6.41], [7.13, 6.97, 0.44], [7.5, 2.48, 4.07], [3.55, 3.51, 9.12], [4.49, 6.5, 8.15], [9.46, 5.84, 8.67], [6.83, 3.61, 8.96], [2.32, 8.71, 2.93], [1.14, 1.83, 10.33], [8.93, 1.03, 1.06], [2.64, 5.42, 3.47], [10.4, 10.68, 4.36], [10.35, 8.8, 9.87], [4.28, 8.54, 10.58], [4.05, 10.63, 5.03], [5.77, 1.42, 0.18], [2.87, 1.55, 2.61], [9.36, 3.05, 6.58], [1.66, 4.66, 6.5], [8.86, 4.19, 0.78], [10.08, 7.22, 2.72], [1.98, 8.98, 7.03], [7.73, 6.01, 5.44]], "La": [[1.62, 6.1, 0.09], [4.87, 3.22, 5.86], [7.0, 9.34, 3.07], [0.01, 3.35, 3.49]], "O": [[8.86, 1.28, 7.53], [10.55, 4.8, 7.31], [9.21, 9.37, 7.96], [4.97, 10.45, 10.32], [9.18, 10.7, 2.69], [7.18, 2.5, 6.17], [9.81, 5.25, 2.19], [5.75, 8.17, 1.2], [2.05, 3.64, 10.4], [8.4, 2.76, 2.31], [0.99, 5.19, 4.67], [0.95, 9.79, 8.66], [0.35, 8.93, 3.48], [6.68, 0.69, 4.32], [0.43, 0.15, 6.33], [2.9, 0.24, 6.92], [3.26, 1.54, 9.34], [7.72, 2.55, 10.55], [5.46, 9.12, 5.02], [7.02, 5.19, 1.48], [3.88, 5.31, 1.84], [0.58, 1.71, 8.35], [3.59, 7.3, 3.56], [3.85, 6.61, 10.07], [8.32, 7.19, 7.16], [5.92, 3.7, 3.76], [2.71, 5.28, 8.2], [3.67, 10.34, 2.99], [8.3, 7.73, 1.87], [6.09, 7.53, 9.21], [6.5, 6.73, 4.1], [8.64, 4.24, 4.94], [8.51, 7.79, 9.8], [8.65, 9.75, 5.4], [3.45, 7.44, 6.69], [3.6, 1.79, 4.55], [5.92, 6.28, 6.56], [10.7, 7.94, 0.86], [2.0, 0.81, 0.98], [5.24, 3.61, 10.51], [2.69, 8.55, 0.96], [0.42, 8.02, 6.39], [0.69, 2.87, 5.92], [1.06, 1.1, 3.54], [5.88, 1.78, 8.81], [10.24, 4.86, 10.19], [5.26, 0.77, 6.49], [0.33, 7.1, 9.02], [1.4, 6.7, 2.51], [6.56, 9.83, 7.84], [9.32, 1.75, 4.83], [2.52, 9.32, 5.03], [2.23, 3.51, 2.78], [8.17, 4.36, 7.65], [3.68, 9.01, 8.6], [5.17, 4.46, 8.13], [10.36, 2.57, 0.82], [9.14, 7.23, 4.68], [4.74, 2.12, 1.78], [7.76, 5.25, 9.91], [2.81, 2.97, 7.17], [7.07, 0.29, 1.16], [3.55, 5.13, 5.27], [9.95, 0.17, 10.25]]}}, "density": {"method": "The volume that VASP's r²SCAN+rVV10 gave after the learned potential's quench.", "known_error": "It was 4% from the measured density (root mean square) in 45 oxide glasses and dense films.", "g_per_cm3": 8.53}, "thermal_conductivity": {"method": "Calculated by the harmonic theory of Allen and Feldman, in r²SCAN+rVV10 without spin, by our plane-wave PAW DFT code. That relaxed the cell's atoms again at its volume, to 0.003 eV/Å, and found its force constants by perturbation theory, at 500 eV and Γ. They were interpolated to 4×4×4 wavevectors, with the long-ranged forces of the Born charges. A mode's diffusivity sums its couplings to the others by the heat flux, and we gave that sum's delta function a Gaussian's standard deviation of 1.2 meV, which is four spacings of the lower half of the modes. The modes have Bose–Einstein statistics, and the structure is frozen at every temperature. Anharmonicity, the long free paths of sound waves, any electrons' heat and a film's interfaces are left out.", "known_error": "It usually reads low, and it failed its check on films. For about 55 bulk oxide glasses at room temperature, it gave a median 0.8 of the measured value, and 0.65 to 1.1 for eight in ten. About a quarter of those were measured as diffusivities, which we multiplied by our own heat capacities. For 19 oxide and nitride films the median was 0.8 too, but that range was 0.5 to 1.6, and it predicted the changes between one laboratory's films no better than assuming none. In–Zn and In–Ga–Zn oxides read 0.45 to 0.75, and no oxide of Hf or Zr could be checked. Other temperatures are nearly unchecked, and the cold values can be much lower still, as Si₃N₄'s was at 100 K.", "cautions": ["Some of these results are doubtful; see the notes after them."], "at_300_k_w_per_m_k": 0.795, "along_x_y_and_z_at_300_k_w_per_m_k": [0.797, 0.799, 0.79], "by_temperature_w_per_m_k": {"100 K": 0.401, "150 K": 0.545, "200 K": 0.656, "250 K": 0.737, "300 K": 0.795, "400 K": 0.868, "500 K": 0.909, "600 K": 0.933}, "notes_on_the_results": {"cautions": ["In this cell, halving or doubling the Gaussian changes the value at 100 K by 11%."]}}, "dielectric_response": {"method": "Perturbation theory in r²SCAN+rVV10 by our DFT code, on a shifted 2×2×2 mesh, with the ions' part from the harmonic modes at Γ. One soft mode can dominate that part in a cell.", "known_error": "These weren't themselves checked against measurements. In 356 oxide cells both constants were a median 2% above those of a method in VASP, whose static constant erred by about 25% against measured oxides. That one was 1.6 to 1.8 times too high for five of nine films with much La or Zr, and only 0.4 to 0.6 of the four highest measured constants, those of Nb₂O₅, SrTa₂O₆, LaLuO₃ and a bismuth borate.", "electronic_dielectric_constant": 4.19, "static_dielectric_constant": 17.7, "mean_born_charges_e": {"Al": 3.06, "Hf": 4.87, "La": 4.25, "O": -2.43}}, "run_times": ["r²SCAN+rVV10 relaxation, perturbation theory with a field and Allen–Feldman sums in our DFT code (98 atoms): 844 s on 16 vCPUs (AMD EPYC)."]}